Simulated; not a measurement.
{"formula": "Cs2CN2", "space_group": "Immm", "property": "electric field gradients and quadrupole couplings", "method": {"name": "r²SCAN+rVV10", "program": "dft", "known_error": "In our tests on 74 crystals, 83 quadrupole couplings of various elements lay typically 10% from the measured ones, and within 25% four times in five, though small ones can be far off."}, "notes": ["The gradients are for atoms at rest. Vzz is the tensor's principal value of largest size. A coupling is the size of eQVzz/h, for the isotope's tabulated quadrupole moment Q (Stone, IAEA, INDC(NDS)-0833, 2021).", "The remaining notes are on the crystal's structure and ground state.", "The gap in r²SCAN+rVV10 is typically 20 to 30% too narrow, by our tests."], "values": {"sites": {"Cs": {"Vzz_1e21_V_per_m2": 7.2, "asymmetry": 0.49, "isotope": "133Cs", "quadrupole_coupling_size_MHz": 0.597, "highest_NQR_line_MHz": 0.125}, "C": {"Vzz_1e21_V_per_m2": -3.77, "asymmetry": 0.03}, "N": {"Vzz_1e21_V_per_m2": -0.56, "asymmetry": 0.34, "Vzz_axis": "along c", "isotope": "14N", "quadrupole_coupling_size_MHz": 0.277, "highest_NQR_line_MHz": 0.231}}}, "structure": {"cell": {"a": 4.789, "b": 7.072, "c": 8.084}, "sites": [["Cs", "4i", 0, 0, 0.2498], ["C", "2b", 0, 0.5, 0.5], ["N", "4h", 0, 0.3255, 0.5]], "relaxed_in": "r²SCAN+rVV10", "starting_structure": "a calculated one from the Alexandria database"}, "ground_state": {"method": "r²SCAN+rVV10", "program": "dft", "energy_above_hull_meV_per_atom": 15, "magnetic_order": "none"}, "notes_on_the_results": {"notes": ["By Löwdin's projections, N's p orbital along the axis of Vzz holds 1.37 electrons, and the two across it 1.34 each on average. These counts move charge from anions to cations, so they compare only between sites with like neighbours, and to about 0.03 electron. In our tests an imbalance of under 0.2 electron followed the gradient poorly.", "The remaining notes are on the crystal's structure and ground state.", "The crystal lies 15 meV per atom above another structure of this formula, one built by analogy with a form of Rb₂CN₂, in space group C2/m."]}, "run_times": {"this_property": ["r²SCAN+rVV10 single point with electric field gradients (5 atoms, 288 k-points): 8 s on 4 vCPUs (Intel Xeon).", "r²SCAN+rVV10 single point (5 atoms, 288 k-points): 11 s on 4 vCPUs (Intel Xeon).", "Together these used 76 vCPU-seconds."]}}